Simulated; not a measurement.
{"material": "amorphous Sb₂₇Ge₂₂Sn₁₅Te₃₆", "nominal_atomic_percent": {"Ge": 22.0, "Sb": 27.0, "Sn": 15.0, "Te": 36.0}, "how_its_cells_were_made": "A learned potential (a NEP) cooled 6 melts of about 100 atoms (starting temperature 1200 K) at 0.7 K/ps, under 0.3 GPa, and another, PET-MAD, annealed them. VASP, in r²SCAN+rVV10 without spin, then relaxed each glass's atoms and volume at 0 K. The melts were cooled under a load, which was chosen to bring six trial glasses near their measured densities. So fast a quench leaves more disorder than a real glass has, and the composition may really crystallise or unmix.", "cell": "Number 1 of 6. One cell's values scatter about the glass's.", "atoms_in_the_cell": {"Ge": 21, "Sb": 26, "Sn": 15, "Te": 35}, "structure": {"method": "A learned potential's quench, last relaxed in r²SCAN+rVV10 by our DFT code.", "cubic_cell_side_angstrom": 14.412, "positions_angstrom": {"Ge": [[12.28, 4.1, 1.07], [12.13, 0.82, 10.02], [10.88, 11.65, 0.57], [1.92, 12.92, 0.95], [0.43, 10.14, 12.22], [9.11, 1.84, 0.05], [3.89, 12.21, 6.81], [7.63, 2.86, 7.83], [5.45, 3.84, 11.94], [4.24, 6.56, 6.57], [3.31, 13.98, 3.01], [7.54, 11.72, 2.65], [0.2, 7.17, 6.82], [12.74, 13.23, 13.85], [10.95, 11.65, 5.72], [0.83, 10.63, 0.26], [1.95, 9.57, 8.83], [4.93, 6.78, 10.14], [1.21, 7.28, 9.06], [12.19, 7.72, 7.14], [0.37, 6.6, 0.2]], "Sb": [[5.64, 9.24, 9.25], [12.02, 13.34, 8.0], [8.91, 8.54, 12.56], [8.1, 8.73, 7.81], [14.33, 0.34, 1.03], [5.01, 5.2, 14.12], [10.74, 6.26, 1.65], [3.9, 7.48, 12.55], [14.11, 11.05, 8.19], [11.92, 9.38, 9.17], [3.18, 5.75, 4.23], [8.19, 0.63, 9.55], [2.89, 3.37, 11.24], [7.02, 5.11, 10.07], [13.81, 7.86, 10.92], [12.31, 4.57, 4.99], [11.55, 5.64, 11.84], [9.17, 7.15, 10.04], [1.33, 8.14, 4.58], [3.9, 9.39, 7.02], [1.52, 5.86, 12.28], [9.03, 13.42, 7.18], [12.17, 7.6, 13.99], [3.1, 5.34, 8.71], [13.13, 6.9, 3.44], [10.7, 5.6, 7.13]], "Sn": [[4.18, 0.76, 10.01], [5.31, 0.36, 0.36], [8.94, 12.78, 11.9], [13.9, 10.59, 5.25], [4.2, 9.69, 3.68], [6.02, 13.94, 6.68], [7.88, 7.81, 4.39], [6.3, 8.81, 0.33], [4.69, 2.82, 4.29], [9.48, 3.72, 3.7], [12.96, 4.56, 9.0], [7.96, 5.65, 0.34], [1.26, 1.46, 7.22], [13.26, 13.02, 3.55], [1.71, 1.79, 13.53]], "Te": [[11.13, 0.48, 12.49], [11.23, 1.93, 2.15], [0.12, 1.87, 10.11], [3.09, 13.67, 13.06], [6.86, 10.44, 12.33], [5.47, 6.91, 2.87], [0.42, 4.55, 6.41], [7.34, 3.18, 1.8], [5.06, 11.27, 1.36], [3.65, 2.89, 1.05], [11.35, 8.95, 4.92], [8.85, 9.45, 1.73], [2.26, 13.43, 8.53], [2.39, 12.05, 4.6], [1.99, 1.64, 4.15], [6.08, 13.05, 9.72], [6.75, 5.85, 6.55], [10.7, 2.8, 9.12], [13.94, 12.53, 11.54], [8.31, 13.49, 0.35], [0.32, 4.67, 2.08], [10.96, 10.53, 12.39], [9.16, 4.18, 12.53], [6.65, 1.58, 12.48], [13.05, 0.71, 6.11], [13.21, 3.6, 13.05], [5.87, 0.1, 3.78], [2.09, 8.44, 1.14], [4.94, 2.26, 7.41], [10.37, 13.01, 3.53], [8.65, 1.7, 5.57], [6.77, 10.46, 5.16], [13.09, 10.36, 1.75], [9.01, 11.2, 9.02], [2.88, 10.34, 11.17]]}}, "density": {"method": "The volume that VASP's r²SCAN+rVV10 gave after the learned potential's quench.", "known_error": "It was about 4% under the measured density in 32 chalcogenide glasses and films.", "g_per_cm3": 6.07}, "thermal_conductivity": {"method": "Calculated by the harmonic theory of Allen and Feldman, in r²SCAN+rVV10 without spin, by our plane-wave PAW DFT code. That relaxed the cell's atoms again at its volume, to 0.003 eV/Å, and found its force constants by perturbation theory, at 300 eV and Γ. They were interpolated to 4×4×4 wavevectors. The long-ranged forces of the Born charges are left out in this cell, where the filled and empty levels at that k-point, which may be a defect's, lie within 0.5 eV, and the levels there are smeared by 0.05 eV. A mode's diffusivity sums its couplings to the others by the heat flux, and we gave that sum's delta function a Gaussian's standard deviation of 0.31 meV, which is four spacings of the lower half of the modes. The modes have Bose–Einstein statistics, and the structure is frozen at every temperature. Anharmonicity, the long free paths of sound waves, any electrons' heat and a film's interfaces are left out.", "known_error": "It usually reads low, and it failed its check on changes. For about 35 chalcogenide glasses and films at room temperature, it gave a median of about 0.75 of the measured value, and 0.6 to 1.15 for eight in ten. Most bulk selenides read about 0.7, as did Ge₂Sb₂Te₅, the best-measured film, while one laboratory's films and two Te-rich glasses mostly read high. It followed the changes among bulk Ge–Ga–Se glasses, but among like tellurides it did worse than assuming none. Other temperatures are unchecked, and many such glasses soften or crystallise below 600 K.", "at_300_k_w_per_m_k": 0.19, "along_x_y_and_z_at_300_k_w_per_m_k": [0.192, 0.189, 0.19], "by_temperature_w_per_m_k": {"100 K": 0.178, "150 K": 0.185, "200 K": 0.188, "250 K": 0.19, "300 K": 0.19, "400 K": 0.191, "500 K": 0.192, "600 K": 0.192}}, "run_times": ["r²SCAN+rVV10 relaxation, perturbation theory and Allen–Feldman sums in our DFT code (97 atoms): 955 s on 16 vCPUs (AMD EPYC)."]}